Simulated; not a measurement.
{"material": "amorphous Si₅₆Al₃₆Mg₈ oxide", "nominal_atomic_percent": {"Al": 13.14, "Mg": 2.92, "O": 63.5, "Si": 20.44}, "how_its_cells_were_made": "The learned potential PET-MAD-S 1.6 cooled 6 melts of about 101 atoms (starting temperature 3900 to 4300 K) at 87 to 95 K/ps, with its pressure corrected to DFT's, to 45% of their starting temperature, and then to 300 K in a few ps. VASP, in r²SCAN+rVV10 without spin, then relaxed each glass's atoms and volume at 0 K. Springs kept the hot anions from pairing. So fast a quench leaves more disorder than a real glass has, and the composition may really crystallise or unmix.", "cell": "Number 1 of 6. One cell's values scatter about the glass's.", "atoms_in_the_cell": {"Al": 14, "Mg": 3, "O": 66, "Si": 21}, "structure": {"method": "A learned potential's quench, last relaxed in r²SCAN+rVV10 by our DFT code.", "cubic_cell_side_angstrom": 11.043, "positions_angstrom": {"Al": [[3.93, 3.47, 0.45], [10.66, 1.04, 4.18], [1.26, 4.67, 10.89], [6.36, 7.62, 10.16], [4.35, 7.04, 4.57], [10.08, 6.04, 7.66], [9.53, 1.39, 9.98], [8.11, 10.19, 10.45], [0.49, 8.39, 7.52], [3.56, 6.51, 9.98], [5.26, 3.07, 8.37], [3.31, 9.02, 10.85], [9.25, 9.43, 2.94], [7.74, 1.36, 7.99]], "Mg": [[7.16, 6.09, 7.28], [5.31, 0.89, 10.01], [2.18, 2.16, 2.42]], "O": [[10.4, 4.44, 6.99], [1.44, 2.64, 7.16], [2.82, 1.56, 5.18], [4.4, 9.07, 7.64], [1.2, 0.15, 0.33], [3.07, 4.98, 10.8], [8.99, 5.7, 4.16], [4.61, 7.95, 10.44], [0.2, 1.75, 2.65], [3.0, 9.07, 1.48], [6.24, 7.35, 8.41], [8.77, 7.12, 6.77], [10.19, 9.31, 6.97], [3.25, 0.54, 7.53], [3.01, 9.91, 5.64], [9.65, 10.87, 0.03], [5.43, 4.11, 1.38], [9.45, 8.37, 4.58], [3.0, 10.93, 3.25], [3.3, 3.75, 2.33], [9.95, 4.01, 2.44], [1.04, 3.41, 1.02], [2.25, 1.87, 9.54], [4.81, 2.88, 10.06], [1.34, 4.61, 5.32], [7.78, 9.99, 2.2], [6.56, 4.29, 8.18], [10.95, 7.29, 8.86], [8.56, 2.69, 8.88], [6.8, 1.5, 2.2], [0.37, 6.65, 3.93], [2.19, 7.69, 10.23], [8.72, 5.46, 8.7], [4.84, 5.66, 3.6], [3.8, 6.46, 8.26], [8.44, 1.18, 6.46], [5.34, 6.99, 6.09], [7.71, 8.57, 10.4], [6.66, 0.85, 4.67], [3.57, 10.71, 10.26], [0.49, 6.86, 6.54], [7.76, 9.68, 5.94], [10.71, 2.48, 5.16], [9.74, 2.37, 0.38], [2.73, 6.85, 5.15], [3.27, 1.75, 0.81], [5.16, 10.46, 2.03], [4.02, 3.08, 7.15], [10.87, 1.47, 8.9], [9.17, 0.04, 4.19], [7.92, 3.19, 3.93], [1.83, 9.35, 7.96], [0.09, 8.82, 11.02], [7.56, 4.02, 10.73], [6.05, 1.49, 8.27], [7.6, 5.12, 2.11], [0.79, 4.04, 9.34], [5.35, 3.03, 3.84], [0.79, 10.99, 4.79], [8.38, 0.22, 9.11], [0.36, 6.1, 0.15], [10.74, 10.11, 2.29], [6.2, 6.16, 0.01], [4.43, 8.54, 3.68], [6.7, 0.06, 0.08], [9.45, 7.72, 2.31]], "Si": [[6.69, 2.14, 3.68], [9.01, 8.63, 6.16], [7.99, 0.16, 5.34], [10.97, 10.23, 0.73], [2.51, 0.83, 10.75], [7.92, 4.14, 9.16], [1.29, 6.25, 5.22], [2.36, 0.02, 4.72], [3.12, 9.97, 7.24], [0.97, 2.54, 8.82], [3.91, 9.65, 2.66], [6.76, 4.9, 0.77], [3.0, 1.95, 6.75], [6.64, 10.99, 1.72], [4.84, 7.48, 7.56], [8.61, 4.46, 3.18], [0.32, 3.58, 6.07], [10.66, 2.85, 1.57], [4.7, 4.23, 2.95], [9.86, 7.0, 3.66], [0.55, 7.44, 10.39]]}}, "density": {"method": "The volume that VASP's r²SCAN+rVV10 gave after the learned potential's quench.", "known_error": "It was 4% from the measured density (root mean square) in 45 oxide glasses and dense films.", "g_per_cm3": 2.59}, "thermal_conductivity": {"method": "Calculated by the harmonic theory of Allen and Feldman, in r²SCAN+rVV10 without spin, by our plane-wave PAW DFT code. That relaxed the cell's atoms again at its volume, to 0.003 eV/Å, and found its force constants by perturbation theory, at 500 eV and Γ. They were interpolated to 4×4×4 wavevectors, with the long-ranged forces of the Born charges. A mode's diffusivity sums its couplings to the others by the heat flux, and we gave that sum's delta function a Gaussian's standard deviation of 1.4 meV, which is four spacings of the lower half of the modes. The modes have Bose–Einstein statistics, and the structure is frozen at every temperature. Anharmonicity, the long free paths of sound waves, any electrons' heat and a film's interfaces are left out.", "known_error": "It usually reads low, and it failed its check on films. For about 55 bulk oxide glasses at room temperature, it gave a median 0.8 of the measured value, and 0.65 to 1.1 for eight in ten. About a quarter of those were measured as diffusivities, which we multiplied by our own heat capacities. For 19 oxide and nitride films the median was 0.8 too, but that range was 0.5 to 1.6, and it predicted the changes between one laboratory's films no better than assuming none. In–Zn and In–Ga–Zn oxides read 0.45 to 0.75, and no oxide of Hf or Zr could be checked. Other temperatures are nearly unchecked, and the cold values can be much lower still, as Si₃N₄'s was at 100 K.", "at_300_k_w_per_m_k": 0.988, "along_x_y_and_z_at_300_k_w_per_m_k": [0.925, 1.1, 0.94], "by_temperature_w_per_m_k": {"100 K": 0.456, "150 K": 0.66, "200 K": 0.805, "250 K": 0.91, "300 K": 0.988, "400 K": 1.09, "500 K": 1.16, "600 K": 1.2}}, "dielectric_response": {"method": "Perturbation theory in r²SCAN+rVV10 by our DFT code, on a shifted 2×2×2 mesh, with the ions' part from the harmonic modes at Γ. One soft mode can dominate that part in a cell.", "known_error": "These weren't themselves checked against measurements. In 356 oxide cells both constants were a median 2% above those of a method in VASP, whose static constant erred by about 25% against measured oxides. That one was 1.6 to 1.8 times too high for five of nine films with much La or Zr, and only 0.4 to 0.6 of the four highest measured constants, those of Nb₂O₅, SrTa₂O₆, LaLuO₃ and a bismuth borate.", "electronic_dielectric_constant": 2.41, "static_dielectric_constant": 5.32, "mean_born_charges_e": {"Al": 2.7, "Mg": 2.06, "O": -1.67, "Si": 3.15}}, "run_times": ["r²SCAN+rVV10 relaxation, perturbation theory with a field and Allen–Feldman sums in our DFT code (104 atoms): 379 s on 16 vCPUs (AMD EPYC)."]}